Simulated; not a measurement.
{"material": "amorphous Si₅₉Ba₂₈Mg₁₃ oxide", "nominal_atomic_percent": {"Ba": 10.81, "Mg": 5.02, "O": 61.39, "Si": 22.78}, "how_its_cells_were_made": "The learned potential PET-MAD-S 1.6 cooled 6 melts of about 101 atoms (starting temperature 3700 to 4000 K) at 81 to 89 K/ps, with its pressure corrected to DFT's, to 45% of their starting temperature, and then to 300 K in a few ps. VASP, in r²SCAN+rVV10 without spin, then relaxed each glass's atoms and volume at 0 K. Springs kept the hot anions from pairing. So fast a quench leaves more disorder than a real glass has, and the composition may really crystallise or unmix.", "cell": "Number 4 of 6. One cell's values scatter about the glass's.", "atoms_in_the_cell": {"Ba": 11, "Mg": 5, "O": 62, "Si": 23}, "structure": {"method": "A learned potential's quench, last relaxed in r²SCAN+rVV10 by our DFT code.", "cubic_cell_side_angstrom": 11.478, "positions_angstrom": {"Ba": [[5.53, 7.77, 5.8], [2.28, 3.51, 5.61], [5.73, 5.13, 1.15], [6.4, 9.97, 1.9], [10.05, 10.76, 10.9], [2.5, 6.85, 8.19], [5.65, 9.87, 9.16], [3.81, 1.16, 0.45], [0.53, 6.13, 3.72], [8.24, 4.72, 4.91], [5.76, 1.67, 4.28]], "Mg": [[10.5, 10.23, 3.55], [1.38, 7.04, 0.06], [9.19, 3.78, 1.47], [9.86, 3.94, 9.75], [10.9, 2.04, 5.11]], "O": [[10.04, 6.35, 5.17], [1.94, 5.43, 10.71], [3.76, 0.06, 7.92], [1.44, 1.24, 1.9], [0.8, 0.81, 9.02], [5.26, 7.7, 1.66], [9.87, 5.17, 8.24], [8.22, 9.4, 8.09], [11.07, 10.68, 1.7], [5.25, 2.25, 8.49], [7.57, 3.2, 0.6], [4.11, 11.32, 2.91], [4.23, 9.95, 11.22], [5.88, 5.84, 3.95], [2.69, 8.18, 1.25], [8.53, 2.64, 3.22], [10.95, 8.78, 4.73], [0.56, 3.04, 3.75], [1.29, 3.88, 1.37], [6.34, 10.1, 4.86], [7.54, 9.21, 11.04], [3.15, 10.73, 5.37], [0.85, 5.33, 6.88], [10.42, 10.87, 7.96], [7.02, 6.56, 10.4], [5.18, 7.31, 8.63], [8.73, 7.2, 0.82], [9.66, 5.37, 2.46], [3.76, 9.02, 7.28], [7.69, 3.01, 8.92], [4.09, 1.9, 6.11], [9.9, 4.94, 11.44], [10.58, 2.33, 1.68], [3.75, 3.75, 0.32], [7.64, 6.88, 7.85], [8.61, 0.75, 1.41], [2.65, 2.5, 8.21], [0.14, 3.39, 8.56], [0.45, 1.07, 6.38], [9.63, 1.86, 10.09], [5.98, 4.84, 8.57], [8.33, 8.39, 5.4], [8.65, 10.95, 5.94], [1.65, 10.42, 3.23], [1.98, 8.5, 10.35], [4.18, 3.8, 3.7], [6.67, 3.3, 6.43], [10.44, 3.59, 6.11], [6.04, 1.21, 1.58], [3.71, 8.78, 3.63], [11.36, 6.96, 1.19], [8.04, 0.44, 8.35], [1.9, 10.62, 0.52], [1.46, 10.32, 7.4], [10.16, 7.96, 7.2], [1.66, 2.71, 10.62], [8.56, 10.1, 3.4], [9.31, 7.76, 9.77], [3.63, 5.81, 5.47], [10.28, 0.72, 3.79], [3.43, 6.23, 2.88], [7.2, 0.96, 10.69]], "Si": [[0.41, 0.07, 7.59], [3.02, 10.38, 6.95], [9.46, 1.47, 2.64], [7.32, 1.63, 0.75], [7.92, 9.91, 4.85], [1.11, 11.1, 1.86], [3.21, 10.36, 3.79], [1.27, 2.38, 9.08], [8.18, 1.6, 9.51], [8.1, 7.73, 10.91], [8.91, 7.86, 8.19], [3.85, 7.72, 2.36], [2.78, 9.32, 11.47], [3.97, 1.67, 7.65], [2.22, 4.04, 11.46], [8.87, 10.79, 7.52], [11.01, 4.51, 7.32], [6.39, 3.36, 7.98], [4.34, 5.34, 4.09], [0.64, 2.65, 2.21], [9.93, 7.87, 5.56], [6.42, 6.36, 8.87], [9.98, 6.14, 1.07]]}}, "density": {"method": "The volume that VASP's r²SCAN+rVV10 gave after the learned potential's quench.", "known_error": "It was 4% from the measured density (root mean square) in 45 oxide glasses and dense films.", "g_per_cm3": 3.59}, "thermal_conductivity": {"method": "Calculated by the harmonic theory of Allen and Feldman, in r²SCAN+rVV10 without spin, by our plane-wave PAW DFT code. That relaxed the cell's atoms again at its volume, to 0.003 eV/Å, and found its force constants by perturbation theory, at 500 eV and Γ. They were interpolated to 4×4×4 wavevectors, with the long-ranged forces of the Born charges. A mode's diffusivity sums its couplings to the others by the heat flux, and we gave that sum's delta function a Gaussian's standard deviation of 1.3 meV, which is four spacings of the lower half of the modes. The modes have Bose–Einstein statistics, and the structure is frozen at every temperature. Anharmonicity, the long free paths of sound waves, any electrons' heat and a film's interfaces are left out.", "known_error": "It usually reads low, and it failed its check on films. For about 55 bulk oxide glasses at room temperature, it gave a median 0.8 of the measured value, and 0.65 to 1.1 for eight in ten. About a quarter of those were measured as diffusivities, which we multiplied by our own heat capacities. For 19 oxide and nitride films the median was 0.8 too, but that range was 0.5 to 1.6, and it predicted the changes between one laboratory's films no better than assuming none. In–Zn and In–Ga–Zn oxides read 0.45 to 0.75, and no oxide of Hf or Zr could be checked. Other temperatures are nearly unchecked, and the cold values can be much lower still, as Si₃N₄'s was at 100 K.", "at_300_k_w_per_m_k": 0.56, "along_x_y_and_z_at_300_k_w_per_m_k": [0.498, 0.611, 0.57], "by_temperature_w_per_m_k": {"100 K": 0.308, "150 K": 0.404, "200 K": 0.472, "250 K": 0.522, "300 K": 0.56, "400 K": 0.612, "500 K": 0.645, "600 K": 0.667}}, "dielectric_response": {"method": "Perturbation theory in r²SCAN+rVV10 by our DFT code, on a shifted 2×2×2 mesh, with the ions' part from the harmonic modes at Γ. One soft mode can dominate that part in a cell.", "known_error": "These weren't themselves checked against measurements. In 356 oxide cells both constants were a median 2% above those of a method in VASP, whose static constant erred by about 25% against measured oxides. That one was 1.6 to 1.8 times too high for five of nine films with much La or Zr, and only 0.4 to 0.6 of the four highest measured constants, those of Nb₂O₅, SrTa₂O₆, LaLuO₃ and a bismuth borate.", "electronic_dielectric_constant": 2.64, "static_dielectric_constant": 8.3, "mean_born_charges_e": {"Ba": 2.61, "Mg": 1.96, "O": -1.76, "Si": 3.08}}, "run_times": ["r²SCAN+rVV10 relaxation, perturbation theory with a field and Allen–Feldman sums in our DFT code (101 atoms): 485 s on 16 vCPUs (AMD EPYC)."]}